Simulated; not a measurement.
{"formula": "ZnTiW(PO4)3", "space_group": "R3c", "property": "magnetic ground state among collinear orders", "method": {"name": "r²SCAN+U (U = 1.4 eV on Ti and 3 eV on W)", "program": "dft", "known_error": "On oxides and halides with a U in our tests, it told rightly whether a magnet has a net moment or is an antiferromagnet in 158 of 184, missed measured ordered moments by 0.3 μB on average, and gave an order to 10 of 11 that really have none. Its competing phases and elements may have used any of our builds. Put on one zero, their energies agreed within 0.13 meV per atom in nine of ten, but about one magnetic run in fifty ended in another state."}, "notes": ["The moments are spins alone, and a site's is that within a sphere whose radius is about 0.4 of its atom's shortest bond. That holds only a third to three quarters of a 4d or 5d ion's spin.", "The values with spin–orbit coupling rest on a further run, with no atom moved and the spins started along c. All the others leave it out.", "The gap in r²SCAN+U may be too narrow, but a U on Mo or W can also open a gap in a crystal that is really a metal.", "The magnetic orders were compared without spin–orbit coupling, which is strong on W, and can change which is lowest."], "caution": "Some of these results are doubtful; see the notes after them.", "values": {"magnetic_order": "ferromagnetic", "kind_of_order_is_decided_in_this_method": false, "net_moment_μB_per_formula_unit": 3.0, "magnetisation_T": 0.15, "site_moments_μB": {"Ti": 0.1, "W": 1.38}, "with_spin_orbit": {"sizes_of_spin_moments_μB": {"W": 1.36}, "net_spin_moment_μB_per_formula_unit": 2.96}, "without_it_on_the_same_k_points": {"sizes_of_spin_moments_μB": {"W": 1.38}, "net_spin_moment_μB_per_formula_unit": 3.0}, "list_of_orders": [{"order": "parallel spins", "energy_meV_per_magnetic_atom": 0}, {"order": "spins opposed in all of the W–W pairs at 6.09 Å", "energy_meV_per_magnetic_atom": 0.1}, {"order": "spins opposed in half of the W–W pairs at 6.09 Å", "energy_meV_per_magnetic_atom": 0.8}, {"order": "spins opposed in 2/3 of the W–W pairs at 6.09 Å", "energy_meV_per_magnetic_atom": 1.3}]}, "structure": {"cell": {"a": 8.681, "c": 20.747}, "sites": [["Zn", "6a", 0, 0, -0.0012], ["Ti", "6a", 0, 0, 0.1443], ["W", "6a", 0, 0, 0.3571], ["P", "18b", 0.0085, 0.3015, 0.2488], ["O", "18b", 0.0017, 0.1907, 0.189], ["O", "18b", 0.0091, 0.1866, 0.9237], ["O", "18b", 0.0217, 0.2151, 0.3092], ["O", "18b", 0.1744, 0.4885, 0.2397]], "relaxed_in": "r²SCAN+U (U = 1.4 eV on Ti and 3 eV on W)", "starting_structure": "a calculated one from the Alexandria database"}, "ground_state": {"method": "r²SCAN+U", "program": "dft", "energy_above_hull_meV_per_atom": 57}, "notes_on_the_results": {"notes": ["A second start reached a lower form with another magnetic state, so the kind of order isn't decided.", "By their coarse meshes of k-points, the list's energies can be several meV off.", "Started from a learned potential's guess instead, DFT relaxes the crystal into another form, with space group Cc and 12.58 Å³ per atom, which is 16 meV per atom lower, and which the energy above the hull doesn't count. That form is ferrimagnetic, with moments of up to 0.92 μB within atomic spheres.", "The lowest calculated mixture of competing phases rests on the fitted energy of W, with which that metal's compounds are usually off by 0.1 eV for each of its atoms, and seldom by over 0.3. Alloys and other metal-rich compounds of W are left out in r²SCAN+U, and one of them might lower the mixture.", "The magnetic order is undecided, since the lowest states are too close to rank with confidence. One of them has opposed spins and no net moment, and the values are for another.", "This is the lowest state found from six collinear starts. The list's distances and energies, per W, are from rougher runs with fewer k-points, on the structure relaxed from parallel spins. With the full k-points, and relaxed only where that promised a gain, the best other state lies 0.1 meV per W higher. The gap depends on the order: in r²SCAN+U and on the same k-points, another state, with opposed spins and no net moment, has a gap that is 0.18 eV wider. The list leaves out further states, from +1.4 up."]}}